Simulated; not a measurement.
{"formula": "Sn4Sb3", "space_group": "R-3m", "property": "electric field gradients and quadrupole couplings", "method": {"name": "r²SCAN+rVV10", "program": "dft", "known_error": "In our tests on 74 crystals, 83 quadrupole couplings of various elements lay typically 10% from the measured ones, and within 25% four times in five, though small ones can be far off."}, "notes": ["The gradients are for atoms at rest. Vzz is the tensor's principal value of largest size. A coupling is the size of eQVzz/h, for the isotope's tabulated quadrupole moment Q (Stone, IAEA, INDC(NDS)-0833, 2021). A site's number counts its element's sites in the structure's order.", "Spin–orbit coupling is left out, which can move the gradients at and beside Sn and Sb. In our tests it moved some heavy elements' by next to nothing, and Bi's in Bi₂Se₃ by over half."], "caution": "Some of these results are doubtful; see the notes after them.", "values": {"sites": {"Sn1": {"Vzz_1e21_V_per_m2": -3.01, "asymmetry": 0.0}, "Sn2": {"Vzz_1e21_V_per_m2": null}, "Sb1": {"Vzz_1e21_V_per_m2": 1.43, "asymmetry": 0.0, "Vzz_axis": "along c", "isotope": "121Sb", "quadrupole_coupling_size_MHz": 18.8, "highest_NQR_line_MHz": 5.65}, "Sb2": {"Vzz_1e21_V_per_m2": 0.58, "asymmetry": 0.0, "Vzz_axis": "along c", "isotope": "121Sb", "quadrupole_coupling_size_MHz": 7.61, "highest_NQR_line_MHz": 2.28}}}, "structure": {"cell": {"a": 4.333, "c": 37.492}, "sites": [["Sn", "6c", 0, 0, 0.1394], ["Sn", "6c", 0, 0, 0.2875], ["Sb", "3a", 0, 0, 0], ["Sb", "6c", 0, 0, 0.4307]], "relaxed_in": "r²SCAN+rVV10", "starting_structure": "a calculated one from the Alexandria database"}, "ground_state": {"method": "r²SCAN+rVV10", "program": "dft", "energy_above_hull_meV_per_atom": 6, "magnetic_order": "none"}, "notes_on_the_results": {"notes": ["In 10²¹ V/m², Vzz comes out as +0.61 (asymmetry 0.00) at Sn2. That isn't given as a value, since it changes much with the k-points.", "At Sb1, a coarser mesh of k-points changes the gradient by 16%.", "At Sb2, a coarser mesh of k-points changes the gradient by 18%.", "By Löwdin's projections, Sb1's p orbital along the axis of Vzz holds 1.13 electrons, and the two across it 1.14 each on average; Sb2's p orbital along the axis of Vzz holds 1.13 electrons, and the two across it 1.12 each on average. These counts move charge from anions to cations, so they compare only between sites with like neighbours, and to about 0.03 electron. In our tests an imbalance of under 0.2 electron followed the gradient poorly.", "At Sn1, a coarser mesh of k-points may change the gradient by up to a quarter, or by 0.04 × 10²¹ V/m² where it is small."]}, "run_times": {"this_property": ["r²SCAN+rVV10 single point with electric field gradients, 2 runs (7 atoms): 8 s (1,024 k-points) and 12 s (2,000 k-points) on 16 vCPUs (AMD EPYC).", "r²SCAN+rVV10 single point (7 atoms, 432 k-points): 18 s on 4 vCPUs (AMD EPYC).", "Together these used 6.5 vCPU-minutes."]}}